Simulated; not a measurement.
{"formula": "Rb2Zr(PO4)2", "space_group": "P-3", "property": "relaxed structure and formation energy", "method": {"name": "r²SCAN", "program": "dft", "known_error": "On oxides and halides in our tests, it missed measured formation enthalpies by 0.07 eV per atom and volumes by 1% on average. Its competing phases and elements may have used any of our builds. Put on one zero, their energies agreed within 0.13 meV per atom in nine of ten, but about one magnetic run in fifty ended in another state."}, "notes": ["A learned potential took the relaxation's first steps, and DFT finished it. No distortion of lower symmetry was looked for, except any that an order of spins or orbitals brings, so the crystal may be unstable against one.", "The hull is built from a list of measured and predicted phases of these elements, in the same method. Most of those were relaxed by a learned potential and then loosely by DFT, which in a few left the potential's cell as it was.", "In our tests the cohesive energies of 22 transition metals missed by 0.4 eV per atom on average, and a compound carries its elements' errors in proportion.", "A label such as O1 counts that element's sites, in the structure's order.", "The formation energy is relative to bcc Rb, ω-Zr (lower in r²SCAN than its usual form), black P (measured enthalpies usually start from red P or else from white P, which lies higher) and O₂ molecules.", "Our list of phases has no other structure of this formula, so none was compared.", "The gap in r²SCAN is typically 20 to 30% too narrow, by our tests."], "structure": {"cell": {"a": 5.303, "c": 9.234}, "sites": [["Rb", "2d", "1/3", "2/3", 0.3454], ["Zr", "1a", 0, 0, 0], ["P", "2d", "1/3", "2/3", 0.8116], ["O", "2d", "1/3", "2/3", 0.6479], ["O", "6g", 0.1117, 0.3608, 0.8695]], "relaxed_in": "r²SCAN", "before_relaxation": {"source": "a calculated one, made by putting other elements into a structure from the Materials Project or the Crystallography Open Database and relaxing it with the learned potential PET-OMat", "space_group": "P-3", "cell": {"a": 5.356, "c": 9.332}, "sites": [["Rb", "2d", "1/3", "2/3", 0.3456], ["Zr", "1a", 0, 0, 0], ["P", "2d", "1/3", "2/3", 0.8119], ["O", "2d", "1/3", "2/3", 0.6484], ["O", "6g", 0.1174, 0.3595, 0.8696]]}}, "values": {"formation_energy_eV_per_atom": -2.816, "energy_above_hull_meV_per_atom": 0, "cohesive_energy_eV_per_atom": 5.64, "band_gap_eV": 5.21, "gap_is_direct": false, "least_direct_gap_eV": 5.22, "density_g_per_cm3": 3.34, "volume_Å3_per_atom": 17.3, "magnetic_order": "none", "dimensions_of_bonding": 3, "is_polar": false, "nearest_neighbours_Å": {"P–O": 1.51, "Zr–O": 2.08, "Rb–O": 2.79}, "neighbours": {"Rb": "7 O (1 at 2.79, 3 at 3.03 and 3 at 3.06 Å) [3 more O at 3.61 Å]", "Zr": "6 O at 2.08 Å [ZrO₆ octahedron]", "P": "4 O (1 at 1.51 and 3 at 1.55 Å)", "O1": "1 P at 1.51 Å and 4 Rb (1 at 2.79 and 3 at 3.06 Å)", "O2": "1 P at 1.55 Å, 1 Zr at 2.08 Å (P–O–Zr 152°) and 1 Rb at 3.03 Å"}, "shortest_distances_of_other_pairs_Å": {"Rb–P": 3.39}, "lowest_mixture_of_other_formulas": [{"formula": "RbZr2(PO4)3", "space_group": "R-3c", "share_of_atoms": 0.554, "formation_energy_eV_per_atom": -2.971, "structure_is_by_analogy": true}, {"formula": "Rb4P2O7", "space_group": "P6_3/mmc", "share_of_atoms": 0.4, "formation_energy_eV_per_atom": -2.411, "structure_is_by_analogy": true}, {"formula": "ZrO2", "space_group": "P2_1/c", "share_of_atoms": 0.046, "formation_energy_eV_per_atom": -3.742, "structure_is_from": "the Materials Project"}], "energy_above_that_mixture_meV_per_atom": -34}, "notes_on_the_results": {"notes": ["Through its 6 O, Zr shares corners with 6 P. Through its 4 O, P shares corners with 3 Zr. That count leaves out Rb.", "The relaxed crystal is itself among the listed phases, one from OQMD.", "No moments survive from a start with parallel spins.", "The band gap is indirect, from A to Γ. The least direct gap lies at A."]}, "run_times": {"relaxation_and_ground_state": ["The learned potential PET-MAD, first guess at the structure, which DFT may not use (13 atoms): 17 s on 4 vCPUs (AMD EPYC).", "r²SCAN single point, 2 runs (13 atoms): 5 s (48 k-points, spin-polarised) and 7 s (196 k-points) on 4 vCPUs (Intel Xeon 6975P-C).", "r²SCAN relaxation (13 atoms, 48 k-points, 6 steps): 12 s on 4 vCPUs (Intel Xeon Platinum 8488C).", "r²SCAN single point with band energies, 2 runs (13 atoms, 48 k-points): 5 s (bands at 8 k-points) and 21 s (bands at 52 k-points) on 4 vCPUs (Intel Xeon).", "Together these used 4.5 vCPU-minutes."]}}